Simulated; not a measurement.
{"formula": "Ba4Ir3NbO12", "space_group": "R-3m", "property": "electric field gradients and quadrupole couplings", "method": {"name": "r²SCAN", "program": "dft", "known_error": "These runs use's own PAW data, which differ from the ground state's."}, "notes": ["The gradients are for atoms at rest. Vzz is the tensor's principal value of largest size. A coupling is the size of eQVzz/h, for the isotope's tabulated quadrupole moment Q (Stone, IAEA, INDC(NDS)-0833, 2021). A site's number counts its element's sites in the structure's order.", "Spin–orbit coupling is left out, which can move the gradients at and beside Ir. In our tests it moved some heavy elements' by next to nothing, and Bi's in Bi₂Se₃ by over half."], "caution": "The crystal's structure or ground state is in some doubt; see the notes after the results.", "structure": {"cell": {"a": 5.784, "c": 28.605}, "sites": [["Ba", "6c", 0, 0, 0.2143], ["Ba", "6c", 0, 0, 0.3707], ["Ir", "3a", 0, 0, 0], ["Ir", "6c", 0, 0, 0.0877], ["Nb", "3b", 0, 0, 0.5], ["O", "18h", 0.1599, 0.8401, 0.9563], ["O", "18h", 0.1637, 0.8363, 0.5394]], "relaxed_in": "r²SCAN", "starting_structure": "a guess, made by putting other elements into another crystal's structure, and relaxing or resizing it with learned potentials"}, "values": {"sites": {"Ba1": {"Vzz_1e21_V_per_m2": 1.24, "asymmetry": 0.0, "isotope": "137Ba", "quadrupole_coupling_size_MHz": 7.09, "highest_NQR_line_MHz": 3.55}, "Ba2": {"Vzz_1e21_V_per_m2": 6.18, "asymmetry": 0.0, "isotope": "137Ba", "quadrupole_coupling_size_MHz": 35.2, "highest_NQR_line_MHz": 17.6}, "Ir1": {"Vzz_1e21_V_per_m2": 39.7, "asymmetry": 0.0, "Vzz_axis": "along c", "isotope": "191Ir", "quadrupole_coupling_size_MHz": 783, "highest_NQR_line_MHz": 391}, "Ir2": {"Vzz_1e21_V_per_m2": 25.3, "asymmetry": 0.0, "Vzz_axis": "along c", "isotope": "191Ir", "quadrupole_coupling_size_MHz": 498, "highest_NQR_line_MHz": 249}, "Nb": {"Vzz_1e21_V_per_m2": 2.64, "asymmetry": 0.0, "isotope": "93Nb", "quadrupole_coupling_size_MHz": 20.4, "highest_NQR_line_MHz": 3.41}, "O1": {"Vzz_1e21_V_per_m2": -12.3, "asymmetry": 0.13, "isotope": "17O", "quadrupole_coupling_size_MHz": 7.61, "highest_NQR_line_MHz": 2.27}, "O2": {"Vzz_1e21_V_per_m2": 7.92, "asymmetry": 0.19, "isotope": "17O", "quadrupole_coupling_size_MHz": 4.91, "highest_NQR_line_MHz": 1.46}}}, "ground_state": {"method": "r²SCAN", "program": "dft", "energy_above_hull_meV_per_atom": 0, "magnetic_order": "none"}, "notes_on_the_results": {"notes": ["By Löwdin's projections in the DFT code, Ir1's d orbitals hold 7.11 electrons, and dxy + dx²−y² − (dxz + dyz)/2 − dz² is +0.58, with z along the axis of Vzz; Ir2's d orbitals hold 7.15 electrons, and dxy + dx²−y² − (dxz + dyz)/2 − dz² is +0.31, with z along the axis of Vzz. These counts move charge from anions to cations, so they compare only between sites with like neighbours, and to about 0.03 electron. A positive imbalance makes Vzz more positive, but uneven p orbitals, which aren't counted, often outweigh it.", "The gradient at Ir1 and Ir2 is less sure than the known error says.", "The remaining notes are on the crystal's structure and ground state.", "In r²SCAN, a gap as narrow as this crystal's is often half the real one, or less."]}, "run_times": {"this_property": ["r²SCAN single point with electric field gradients (20 atoms, 196 k-points): 34 s on 4 vCPUs (Intel Xeon).", "r²SCAN single point (20 atoms, 196 k-points): 29 s on 4 vCPUs (AMD EPYC).", "Together these used 4.2 vCPU-minutes."]}}